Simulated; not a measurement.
{"material": "P-3m1 Ti₂O(0001) on Pm-3n Nb₃Pt(110)", "family": "joints between two conductors", "design": {"substrate": "Nb3Pt", "film": "Ti2O", "fit": 1}, "method": "One abrupt interface between two stoichiometric slabs in vacuum, at 0 K, with the film strained to the substrate. Indices are on the axes of each space group's standard setting. Each crystal was relaxed beforehand in r²SCAN+rVV10 in VASP. The learned potential PET-MAD ranked its faces and endings, and with D3 chose the arrangement, and but for magnetic metals and some other magnets set the film's thinning and inner displacements and each slab's far face, which DFT holds as they are. r²SCAN+rVV10 in our DFT code (PAW, 480 eV, dipole correction) relaxed up to 6 Å on each side of the interface, and the same atoms of each slab alone, for up to three pairs of endings. The values are those of the pair with the highest work of separation less the cost of its two cuts, which is the potential's less what the bare slabs gain in DFT.", "check_against_measurements": {"summary": "The works were compared with published values for 30 pairs. The 6 pairs of solid elements, whose values rest on estimated surface energies, were 0.27 J/m² off (root mean square), but the 24 of a metal on a carbide, nitride or boride, mostly measured as liquid drops and then raised by 28% (the median by which the solid metals' calculated surface energies exceed their liquids' measured surface tensions), were 1.3 J/m² too high on average, and their differences hardly beat predicting none (1.15 against 1.26 J/m²). The work functions of 41 faces, nearly all of elements, were 0.31 eV off, and 0.11 eV too low on average. Works between other compounds, and the distance, are unchecked. About a fifth of the library was added after this comparison: most of its magnets, ordered alloys and semimetals, every crystal of over 24 atoms, and those with Pr, Nd or a noble gas.", "properties": {"work of separation": {"bar": "missed, with an error in a change of 1.18 J/m², against a bar of 0.45 and 1.44 for predicting no change", "least_change_taken_as_resolved": "1.45 J/m²"}, "contact potential": {"bar": "missed, with an error in a change of 0.41 eV, against a bar of 0.30 and 0.82 for predicting no change", "least_change_taken_as_resolved": "0.45 eV"}}}, "warnings": ["Nothing tests how far the two crystals would react in time, or whether this interface could be grown. Other faces, endings or oxygen contents can give very different values."], "substrate": {"formula": "Nb3Pt", "space_group": "Pm-3n", "lattice_lengths_A": [5.159, 5.159, 5.159], "face": "(110)", "cells_in_the_ending": 1, "outer_planes_before_relaxing": "Pt₂, Nb₂ at 0.9 Å, Nb₂ at 1.8 Å, Nb₂ at 2.7 Å", "on_the_relaxed_bare_face": "each element's outermost atom lies at a depth of 0.0 Å for Pt and 0.5 Å for Nb", "bare_work_function_eV": 4.85}, "film": {"formula": "Ti2O", "space_group": "P-3m1", "lattice_lengths_A": [2.948, 2.948, 4.814], "face": "(0001)", "cells_in_the_ending": 1, "outer_planes_before_relaxing": "Ti, Ti at 2.2 Å", "on_the_relaxed_bare_face": "each element's outermost atom lies at a depth of 0.0 Å for Ti and 3.5 Å for O", "note": "The lattice lengths are the unstrained crystal's, and the bare levels the strained film's.", "bare_work_function_eV": 4.71}, "fit": "10 cells of Ti₂O(0001) on 2 of Nb₃Pt(110), with [1-100] along [001], in 75.3 Å² and 154 atoms; the film is strained by +1.0% and −1.0% in the plane and +0.0% along its normal", "values": {"work_of_separation_J_per_m2": 4.89, "shortest_distance_across_A": 2.49, "contact_potential_eV": -0.14}, "standard_errors": {}, "definitions": {"work_of_separation_J_per_m2": "The energy to part the interface into two relaxed slabs, with the film still strained.", "shortest_distance_across_A": "The shortest distance between an atom of the substrate and one of the film.", "contact_potential_eV": "The film's work function less the substrate's, on the bare faces that join."}, "search": ["the learned potential PET-MAD, with D3's dispersion, relaxed 48 placings of 6 pairs of endings, and has a work of separation of 5.39 J/m² for this one", "Nb₃Pt ends, before relaxing and in one cell of its face, in Pt₂, Nb₂ at 0.9 Å, Nb₂ at 1.8 Å, Nb₂ at 2.7 Å", "Ti₂O ends, before relaxing and in one cell of its face, in Ti, Ti at 2.2 Å"], "other_endings": ["in the same DFT with Nb₃Pt ending in Nb₂, Nb₂ at 0.9 Å, Pt₂ at 1.8 Å, Nb₂ at 2.7 Å, which ranks 0.42 J/m² behind: contact potential +0.60 eV and work of separation 4.44 J/m², with a bare work function of 4.11 eV for Nb₃Pt and Ti–Nb nearest across (its joined cell's furthest atom, of Ti, moved 0.54 Å)", "in the same DFT with Nb₃Pt ending in Nb₂, Pt₂ at 0.9 Å, Nb₂ at 1.8 Å, Nb₂ at 2.7 Å, which ranks 0.57 J/m² behind: contact potential +0.92 eV and work of separation 4.27 J/m², with a bare work function of 3.79 eV for Nb₃Pt and Ti–Nb nearest across (its joined cell's furthest atom, of Ti, moved 0.61 Å)"], "bonding": "shortest distance across 2.49 Å (Ti–Pt, the film's atom first); contacts within 1.17 times their covalent radii and 0.7 Å of both atoms' shortest: Ti–Pt 15.9 per nm² at 2.49–2.97 Å, Ti–Nb 10.6 per nm² at 2.95–3.11 Å", "structure": {"cell_A": [[5.159, 0.0, 0.0], [0.0, 14.592, 0.0], [0.0, 0.0, 43.2]], "symbols": "Nb Nb Nb Nb Nb Nb Pt Pt Nb Nb Nb Nb Nb Nb Pt Pt Nb Nb Nb Nb Nb Nb Pt Pt Nb Nb Nb Nb Nb Nb Pt Pt Nb Nb Nb Nb Nb Nb Pt Pt Nb Nb Nb Nb Nb Nb Pt Pt Nb Nb Nb Nb Nb Nb Pt Pt Nb Nb Nb Nb Nb Nb Pt Pt O Ti Ti O Ti Ti O Ti Ti O Ti Ti O Ti Ti O Ti Ti O Ti Ti O Ti Ti O Ti Ti O Ti Ti O Ti Ti O Ti Ti O Ti Ti O Ti Ti O Ti Ti O Ti Ti O Ti Ti O Ti Ti O Ti Ti O Ti Ti O Ti Ti O Ti Ti O Ti Ti O Ti Ti O Ti Ti O Ti Ti O Ti Ti O Ti Ti O Ti Ti O Ti Ti", "substrate_atoms": 64, "positions_from_the_learned_potential_A": [[2.58, 6.55, 7.62], [5.16, 4.4, 7.62], [1.29, 1.82, 8.48], [3.87, 1.82, 8.48], [2.58, 4.57, 9.13], [5.16, 6.37, 9.13], [5.16, 3.7, 10.29], [2.58, 14.54, 10.29], [2.57, 2.75, 11.05], [5.16, 0.9, 11.05], [1.29, 5.47, 12.01], [3.87, 5.47, 12.01], [2.58, 0.91, 12.91], [0.0, 2.74, 12.91], [0.0, 0.0, 13.83], [2.58, 3.65, 13.83], [2.58, 6.38, 14.74], [0.0, 4.56, 14.74], [1.29, 1.82, 15.65], [3.87, 1.82, 15.65], [2.57, 4.52, 16.55], [5.15, 6.42, 16.55], [0.01, 3.69, 17.46], [2.56, 14.55, 17.47], [2.58, 2.64, 18.32], [5.16, 1.01, 18.33], [1.29, 5.51, 19.24], [3.87, 5.44, 19.23], [2.61, 0.93, 20.33], [5.14, 2.76, 20.31], [0.09, 14.58, 20.83], [2.51, 3.72, 20.83], [2.58, 13.85, 7.62], [5.16, 11.7, 7.62], [1.29, 9.12, 8.48], [3.87, 9.12, 8.48], [2.58, 11.87, 9.13], [5.16, 13.67, 9.13], [5.16, 10.99, 10.29], [2.58, 7.24, 10.29], [2.57, 10.04, 11.05], [5.16, 8.2, 11.05], [1.29, 12.76, 12.01], [3.87, 12.77, 12.01], [2.58, 8.21, 12.91], [0.0, 10.03, 12.91], [0.0, 7.3, 13.83], [2.58, 10.94, 13.83], [2.58, 13.68, 14.74], [0.0, 11.86, 14.74], [1.29, 9.12, 15.65], [3.87, 9.12, 15.65], [2.58, 11.82, 16.56], [5.16, 13.72, 16.56], [5.14, 10.99, 17.47], [2.58, 7.26, 17.46], [2.57, 9.94, 18.32], [5.16, 8.3, 18.33], [1.27, 12.73, 19.27], [3.85, 12.81, 19.27], [2.56, 8.19, 20.31], [0.02, 10.03, 20.32], [5.08, 7.23, 20.83], [2.65, 10.96, 20.83], [0.53, 0.33, 35.58], [2.23, 0.33, 34.7], [1.35, 1.79, 32.35], [0.49, 0.33, 31.09], [2.22, 0.33, 29.79], [1.32, 1.79, 27.56], [0.48, 0.31, 26.27], [2.2, 0.35, 25.01], [1.22, 1.77, 22.79], [0.53, 3.25, 35.58], [2.23, 3.25, 34.7], [1.35, 4.71, 32.35], [0.49, 3.25, 31.09], [2.22, 3.25, 29.79], [1.31, 4.72, 27.56], [0.45, 3.28, 26.28], [2.13, 3.28, 24.99], [0.99, 4.82, 22.56], [3.11, 1.79, 35.58], [4.81, 1.79, 34.7], [3.93, 3.25, 32.35], [3.07, 1.79, 31.09], [4.8, 1.79, 29.79], [3.89, 3.26, 27.56], [3.02, 1.81, 26.28], [4.75, 1.8, 25.08], [3.83, 3.16, 22.87], [0.53, 6.17, 35.58], [2.23, 6.17, 34.7], [1.35, 7.63, 32.35], [0.49, 6.17, 31.09], [2.22, 6.17, 29.79], [1.31, 7.63, 27.56], [0.44, 6.17, 26.26], [2.15, 6.15, 24.97], [1.26, 7.73, 22.86], [3.11, 4.71, 35.58], [4.81, 4.71, 34.7], [3.93, 6.17, 32.35], [3.07, 4.71, 31.09], [4.8, 4.71, 29.79], [3.89, 6.17, 27.56], [3.02, 4.72, 26.26], [4.73, 4.73, 24.98], [3.57, 6.07, 22.55], [0.53, 9.08, 35.58], [2.23, 9.08, 34.7], [1.35, 10.55, 32.35], [0.49, 9.09, 31.09], [2.22, 9.09, 29.79], [1.33, 10.55, 27.56], [0.44, 9.07, 26.28], [2.17, 9.08, 25.08], [1.27, 10.51, 22.86], [3.11, 7.63, 35.58], [4.81, 7.62, 34.7], [3.93, 9.09, 32.35], [3.07, 7.63, 31.09], [4.8, 7.63, 29.79], [3.9, 9.09, 27.56], [3.03, 7.61, 26.28], [4.71, 7.6, 24.98], [3.79, 9.13, 22.79], [0.53, 12.0, 35.58], [2.23, 12.0, 34.7], [1.35, 13.46, 32.35], [0.49, 12.01, 31.09], [2.22, 12.01, 29.79], [1.34, 13.46, 27.55], [0.51, 12.02, 26.24], [2.28, 12.02, 24.93], [1.6, 13.4, 22.51], [3.11, 10.54, 35.58], [4.81, 10.54, 34.7], [3.93, 12.0, 32.35], [3.07, 10.55, 31.09], [4.8, 10.55, 29.79], [3.92, 12.01, 27.55], [3.05, 10.57, 26.27], [4.77, 10.54, 25.02], [4.18, 12.09, 22.51], [3.11, 13.46, 35.58], [4.81, 13.46, 34.7], [3.93, 0.33, 32.35], [3.07, 13.47, 31.09], [4.8, 13.47, 29.79], [3.91, 0.33, 27.56], [3.09, 13.46, 26.24], [4.86, 13.45, 24.93], [3.86, 0.38, 22.87]], "relaxed_positions_A": [[2.58, 6.55, 7.62], [5.16, 4.4, 7.62], [1.29, 1.82, 8.48], [3.87, 1.82, 8.48], [2.58, 4.57, 9.13], [5.16, 6.37, 9.13], [5.16, 3.7, 10.29], [2.58, 14.54, 10.29], [2.57, 2.75, 11.05], [5.16, 0.9, 11.05], [1.29, 5.47, 12.01], [3.87, 5.47, 12.01], [2.58, 0.91, 12.91], [0.0, 2.74, 12.91], [0.0, 0.0, 13.83], [2.58, 3.65, 13.83], [2.58, 6.38, 14.74], [0.0, 4.56, 14.74], [1.29, 1.82, 15.65], [3.87, 1.82, 15.65], [2.57, 4.55, 16.58], [5.16, 6.39, 16.58], [0.0, 3.68, 17.47], [2.59, 14.56, 17.49], [2.58, 2.69, 18.32], [5.18, 0.96, 18.32], [1.29, 5.49, 19.31], [3.86, 5.46, 19.3], [2.65, 0.86, 20.25], [5.13, 2.86, 20.23], [0.1, 14.73, 20.88], [2.51, 3.59, 20.87], [2.58, 13.85, 7.62], [5.16, 11.7, 7.62], [1.29, 9.12, 8.48], [3.87, 9.12, 8.48], [2.58, 11.87, 9.13], [5.16, 13.67, 9.13], [5.16, 10.99, 10.29], [2.58, 7.24, 10.29], [2.57, 10.04, 11.05], [5.16, 8.2, 11.05], [1.29, 12.76, 12.01], [3.87, 12.77, 12.01], [2.58, 8.21, 12.91], [0.0, 10.03, 12.91], [0.0, 7.3, 13.83], [2.58, 10.94, 13.83], [2.58, 13.68, 14.74], [0.0, 11.86, 14.74], [1.29, 9.12, 15.65], [3.87, 9.12, 15.65], [2.6, 11.86, 16.59], [5.18, 13.67, 16.59], [5.17, 10.98, 17.49], [2.58, 7.27, 17.47], [2.59, 9.98, 18.31], [5.16, 8.26, 18.33], [1.29, 12.76, 19.36], [3.87, 12.78, 19.37], [2.53, 8.09, 20.23], [0.05, 10.1, 20.25], [5.07, 7.36, 20.87], [2.66, 10.8, 20.87], [0.5, 0.32, 35.66], [2.2, 0.32, 34.77], [1.33, 1.78, 32.42], [0.47, 0.33, 31.16], [2.19, 0.33, 29.86], [1.3, 1.79, 27.64], [0.44, 0.3, 26.36], [2.15, 0.33, 25.05], [1.21, 1.78, 22.82], [0.5, 3.24, 35.66], [2.2, 3.24, 34.77], [1.33, 4.7, 32.42], [0.47, 3.24, 31.16], [2.19, 3.24, 29.86], [1.29, 4.71, 27.63], [0.43, 3.27, 26.35], [2.13, 3.27, 25.01], [1.08, 4.8, 22.62], [3.08, 1.78, 35.66], [4.78, 1.78, 34.77], [3.91, 3.24, 32.42], [3.05, 1.79, 31.16], [4.77, 1.78, 29.86], [3.87, 3.25, 27.64], [3.0, 1.79, 26.36], [4.74, 1.78, 25.12], [3.86, 3.15, 22.92], [0.5, 6.16, 35.66], [2.2, 6.16, 34.77], [1.33, 7.62, 32.42], [0.47, 6.16, 31.16], [2.19, 6.16, 29.86], [1.29, 7.62, 27.64], [0.43, 6.16, 26.33], [2.17, 6.14, 25.0], [1.29, 7.7, 22.92], [3.08, 4.7, 35.66], [4.78, 4.7, 34.77], [3.91, 6.16, 32.42], [3.05, 4.7, 31.16], [4.77, 4.7, 29.86], [3.87, 6.16, 27.63], [3.01, 4.7, 26.33], [4.75, 4.73, 24.99], [3.66, 6.06, 22.6], [0.5, 9.08, 35.66], [2.2, 9.08, 34.77], [1.33, 10.54, 32.42], [0.47, 9.08, 31.16], [2.19, 9.08, 29.86], [1.3, 10.54, 27.64], [0.42, 9.07, 26.36], [2.16, 9.09, 25.13], [1.22, 10.52, 22.92], [3.08, 7.62, 35.66], [4.78, 7.62, 34.77], [3.91, 9.08, 32.42], [3.05, 7.62, 31.16], [4.77, 7.62, 29.86], [3.88, 9.08, 27.64], [3.02, 7.6, 26.35], [4.71, 7.6, 25.0], [3.78, 9.1, 22.82], [0.5, 12.0, 35.66], [2.2, 12.0, 34.77], [1.33, 13.46, 32.42], [0.47, 12.0, 31.16], [2.19, 12.0, 29.86], [1.3, 13.45, 27.64], [0.46, 12.0, 26.34], [2.23, 12.02, 24.98], [1.39, 13.42, 22.67], [3.08, 10.54, 35.66], [4.78, 10.54, 34.77], [3.91, 12.0, 32.42], [3.05, 10.54, 31.16], [4.77, 10.54, 29.86], [3.88, 12.0, 27.64], [3.02, 10.56, 26.36], [4.73, 10.53, 25.06], [3.97, 12.04, 22.68], [3.08, 13.45, 35.66], [4.78, 13.45, 34.77], [3.91, 0.32, 32.42], [3.05, 13.46, 31.16], [4.77, 13.46, 29.86], [3.88, 0.32, 27.64], [3.04, 13.46, 26.33], [4.81, 13.43, 24.99], [3.8, 0.33, 22.92]], "largest_force_eV_per_A": 0.025}, "run_times": ["structure search with the learned potential PET-MAD and D3 (154 atoms): 373 s on 16 vCPUs (AMD EPYC).", "r²SCAN+rVV10 relaxation of a slab in our DFT code, 7 runs (64 to 154 atoms): 162 to 2,704 s each on 16 vCPUs (AMD EPYC, Intel Xeon).", "r²SCAN+rVV10 single point of a slab in our DFT code, 7 runs (64 to 154 atoms): 48 to 358 s each on 16 vCPUs (AMD EPYC)."]}